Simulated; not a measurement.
{"formula": "NdYb3S6", "space_group": "P2_1/m", "property": "a calculation that gave no result", "of": {"calculation": "relaxation and ground state"}, "method": {"name": "r²SCAN+rVV10", "program": "dft"}, "structure": {"cell": {"a": 11.181, "b": 4.119, "c": 11.545, "beta": 106.25}, "sites": [["Nd", "2e", 0.179, 0.25, 0.0382], ["Yb", "2e", 0.05, 0.25, 0.7052], ["Yb", "2e", 0.3436, 0.25, 0.4381], ["Yb", "2e", 0.5704, 0.25, 0.1866], ["S", "2e", 0.076, 0.25, 0.4652], ["S", "2e", 0.289, 0.25, 0.8434], ["S", "2e", 0.5809, 0.25, 0.4137], ["S", "2e", 0.6288, 0.25, 0.8797], ["S", "2e", 0.7437, 0.25, 0.7627], ["S", "2e", 0.9586, 0.25, 0.1176]], "relaxed_in": null, "starting_structure": "a calculated one from the Materials Project"}, "notes_on_the_results": {"notes": ["It was stopped before it finished."]}, "run_times": {"relaxation_and_ground_state": ["The learned potential PET-OMat, first guess at the structure, which DFT may not use (20 atoms): 10 s on 4 vCPUs (Intel Xeon).", "r²SCAN+rVV10 single point, 49 runs: from 69 s (20 atoms, 84 k-points, light settings) to 2.4 h (40 atoms, 40 k-points, spin-polarised, light settings) on 16 vCPUs (AMD EPYC), summing to 15 h.", "r²SCAN+rVV10 single point, 15 runs (spin-polarised): from 12 min (40 atoms, 48 k-points, light settings) to 2.5 h (40 atoms, 162 k-points) on 32 vCPUs, summing to 12 h.", "r²SCAN+rVV10 relaxation, with its SCF unconverged, 3 runs (20 atoms, spin-polarised): from 3.1 min (36 k-points) to 19 min (324 k-points) on 16 vCPUs (AMD EPYC), summing to 26 min.", "r²SCAN+rVV10 relaxation, 2 runs (20 atoms, spin-polarised): 32 min (90 k-points, 7 steps) and 69 min (324 k-points, 4 steps) on 32 vCPUs (AMD EPYC).", "r²SCAN+rVV10 relaxation, 2 runs (20 atoms, spin-polarised): 11 min (40 k-points, 4 steps) and 69 min (36 k-points, 13 steps) on 16 vCPUs (AMD EPYC).", "r²SCAN+rVV10 single point, with its SCF unconverged, 13 runs (spin-polarised): from 5.7 min to 58 min (both of those: 40 atoms, 40 k-points, light settings) on 16 vCPUs (AMD EPYC), summing to 3.3 h.", "r²SCAN+rVV10 single point, with its SCF unconverged, 2 runs (40 atoms, 162 k-points, spin-polarised): 13 to 14 min each on 32 vCPUs (AMD EPYC).", "Together these used 764 vCPU-hours."]}}